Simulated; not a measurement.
{"formula": "PaHBr2", "space_group": "R3m", "property": "band gap", "method": {"name": "HSE06, without phonons or spin–orbit coupling", "program": "dft", "known_error": "We have no test on such magnets, and in our tests on four magnetic dioxides of actinides HSE06 missed the measured gap by 0.3 eV on average."}, "notes": ["HSE06 with spin–orbit coupling isn't set up here for magnets.", "Spin–orbit coupling, which is left out, splits a partly filled f shell, and may change this gap markedly.", "Coordinates of k are in the reciprocal axes of the conventional cell.", "The remaining notes are on the crystal's structure and ground state.", "Few compounds of Pa have been made, so a missing competing phase is likelier than usual.", "A partly filled 5f shell has several states in r²SCAN, and a calculation can end in one that is up to 0.1 eV per atom above the lowest, with another gap and another ranking of the magnetic orders. In our tests, r²SCAN's volumes for metals with moments on uranium, plutonium or americium ran from 6% too small to 15% too large.", "The ground state's moments on protactinium are the spins alone, without the orbital moments that spin–orbit coupling brings. The real moments on protactinium, and their order, may be quite different, and in many such metals they vanish.", "DFT can miss strong correlation in the 5f bands of protactinium, so the real states at the Fermi level may be quite different.", "Without a U, r²SCAN+rVV10 can turn an insulating oxide or halide with moments into a metal.", "r²SCAN+rVV10 can give a metal moments that are too large, or that the real one lacks, and can choose the wrong order."], "caution": "Some of these results are doubtful; see the notes after them.", "values": {"band_gap_eV": 0.2, "gap_type": "direct", "valence_top_at": "zone-boundary point k = (0, 0, 1.5)", "conduction_bottom_at": "zone-boundary point k = (0, 0, 1.5)", "least_direct_gap_eV": 0.2, "band_gap_with_spin_orbit_eV": null}, "structure": {"cell": {"a": 3.852, "c": 21.693}, "sites": [["Pa", "3a", 0, 0, 0], ["H", "3a", 0, 0, 0.3333], ["Br", "3a", 0, 0, 0.5724], ["Br", "3a", 0, 0, 0.7609]], "relaxed_in": "r²SCAN+rVV10", "starting_structure": "a calculated one from the Alexandria database"}, "ground_state": {"method": "r²SCAN+rVV10", "program": "dft", "energy_above_hull_meV_per_atom": 0, "band_gap_eV": 0.0, "band_gap_with_spin_orbit_eV": 0.0, "magnetic_order": "ferromagnetic", "kind_of_order_is_decided_in_this_method": false}, "notes_on_the_results": {"notes": ["Both edges belong to the majority spin.", "The valence bands are as high at Γ, to within 0.01 eV.", "HSE06's state is the lower of two that were found with the d or f orbitals filled differently, by 6 meV per atom.", "The remaining notes are on the crystal's structure and ground state.", "The crystal's relaxation began in space group Cm with 4 atoms in the primitive cell, and ended within 0.03 Å of the higher symmetry of space group R3m.", "The magnetic order is undecided, since the lowest states are too close to rank with confidence."]}, "run_times": {"this_property": ["HSE06 single point with band energies, 3 runs (4 atoms, 196 k-points, bands at 7 k-points, spin-polarised): 2.1 to 4.0 min each on 16 vCPUs (AMD EPYC), summing to 9.8 min.", "PBEsol+U single point, 2 runs (4 atoms, 32 k-points, spin-polarised): 4 to 6 s each on 4 vCPUs (AMD EPYC).", "PBEsol+U search for the lowest filling of the orbitals (4 atoms, 32 k-points, spin-polarised, light settings): 38 s on 4 vCPUs (Intel Xeon).", "Together these used 2.7 vCPU-hours."]}}